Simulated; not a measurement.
{"formula": "Ba4OF6", "space_group": "P6_3mc", "property": "band gap under pressure", "method": {"name": "r²SCAN, from cells of slightly less and more volume with the shape and atoms relaxed, at 0 K", "program": "dft", "known_error": "In our tests of r²SCAN on nine mostly stiff crystals without moments, the gap's dE/d ln V was on average 1.0 eV from the measured one and its dE/dP 7 meV per GPa, though a soft crystal's error per GPa can be many times that."}, "notes": ["The remaining notes are on the crystal's structure and ground state.", "The gap of a halide in r²SCAN is typically 25 to 35% too narrow, by our tests."], "caution": "The crystal's structure or ground state is in some doubt; see the notes after the results.", "values": {"gap_slope_with_pressure_meV_per_GPa": 27.4, "gap_slope_with_log_volume_eV": -1.16, "least_direct_gap_slope_with_log_volume_eV": -1.23, "hydrostatic_bulk_modulus_GPa": 42.1}, "structure": {"cell": {"a": 8.822, "c": 6.568}, "sites": [["Ba", "2b", "1/3", "2/3", 0], ["Ba", "6c", 0.1836, 0.8164, 0.4858], ["O", "2b", "1/3", "2/3", 0.3734], ["F", "6c", 0.1502, 0.8498, 0.079], ["F", "6c", 0.4677, 0.5323, 0.7436]], "relaxed_in": "r²SCAN", "starting_structure": "a calculated one from the Alexandria database"}, "ground_state": {"method": "r²SCAN", "program": "dft", "energy_above_hull_meV_per_atom": 55, "band_gap_eV": 4.27, "magnetic_order": "none"}, "notes_on_the_results": {"notes": ["With 2% less and more volume (steps of 0.02 in ln V), and the shape and atoms relaxed, the pressure changes by +0.86 and −0.83 GPa, which is a bulk modulus of 42.1 GPa. Each 1% of volume changes a by 0.17% and c by 0.65%.", "The r²SCAN gap changes by +20 meV when squeezed and by −26 meV when stretched, so dE/d ln V is −1.16 eV and dE/dP is 27.4 meV per GPa.", "The least direct gap changes by +22 meV when squeezed and by −28 meV when stretched, so its dE/d ln V is −1.23 eV and its dE/dP is 29.2 meV per GPa.", "The remaining notes are on the crystal's structure and ground state.", "Another structure of this formula, one from the Materials Project in space group P4_2/nmc, lies 30 meV per atom below the crystal."]}, "run_times": {"this_property": ["r²SCAN relaxation in a fixed cell, 7 runs (22 atoms, 150 k-points): from 21 s (1 step) to 55 s (4 steps) on 16 vCPUs (Intel Xeon), summing to 3.7 min.", "r²SCAN single point with band energies, 3 runs (22 atoms, 36 k-points, bands at 30 k-points): 17 to 21 s each on 16 vCPUs (Intel Xeon), summing to 59 s.", "Together these used 75 vCPU-minutes."]}}